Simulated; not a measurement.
{"formula": "Cu2ZnSnS4", "space_group": "P-42c", "property": "lattice thermal conductivity", "of": {"temperature_K": 600}, "method": {"name": "the phonons' Boltzmann equation with three-phonon, four-phonon and isotope scattering, and wave-like tunnelling between branches, on forces from r²SCAN", "program": "The DFT code, phono3py 4.13 and FourPhonon 1.3, with our own scripts for the force constants", "known_error": "In our tests near 300 K, some in PBEsol, crystals that were too anharmonic for this method or had imaginary modes came out at 0.3 to 4 times the measured value."}, "notes": ["The crystal is taken as perfectly ordered, and any mixing of its elements on one kind of site, as in a solid solution, would usually lower the conductivity, and greatly if their masses differ widely.", "An element's sites are numbered in the order in which the structure lists them.", "Wavevectors q are in the reciprocal axes of the conventional cell.", "The values leave out spin–orbit coupling.", "The remaining notes are on the crystal's structure and ground state.", "r²SCAN puts Cu's and Ag's filled d levels too high, so such a compound's gap is typically 0.6 to 1.1 eV too narrow, and can close."], "caution": "Some of these results are doubtful; see the notes after them.", "structure": {"cell": {"a": 5.414, "c": 10.822}, "sites": [["Cu", "2b", 0.5, 0, 0.25], ["Cu", "2e", 0, 0, 0], ["Zn", "2f", 0.5, 0.5, 0], ["Sn", "2d", 0, 0.5, 0.25], ["S", "8n", 0.235, 0.2571, 0.6209]], "relaxed_in": "r²SCAN", "starting_structure": "a calculated one from the Open Quantum Materials Database"}, "values": {"conductivity_W_per_m_K": null}, "ground_state": {"method": "r²SCAN", "program": "dft", "energy_above_hull_meV_per_atom": 3, "magnetic_order": "none"}, "notes_on_the_results": {"notes": ["The conductivity isn't settled, since in displacements as large as thermal motion's at 600 K the cubic forces are 30.8% of the harmonic ones, and we trust force constants of the lattice at rest only up to 30%. Its phonons' widths are on average 4.9% of their frequencies. The fitted force constants give no imaginary phonon.", "The solution itself came to 3.91 W/(m K), as a mean over directions. That and the figures below may be far off, and count as no values. In our tests, crystals that were too anharmonic mostly came out at 0.4 to 0.9 times their measured conductivities, but CuI at 4 times. The force constants were fitted to the forces in 86 randomly displaced supercells, with Born charges found by perturbation theory with r²SCAN.", "By direction, the solution came to 3.91 W/(m K) in the plane of a and b, and 3.93 along c.", "The heat capacity is 2.04 MJ/(m³ K). In displacements as large as classical thermal motion's, the cubic forces are 31% of the harmonic ones. The strongest bonds set that figure, which says little of a loosely held atom. Over all the modes, most of which carry little heat, the phonons' widths are on average 4.9% of their frequencies, and would be 3.1% without four-phonon scattering. Four-phonon collisions make 28% of the scattering of those that carry the heat.", "Half of the heat is carried by phonons below 35 cm⁻¹, and nine tenths below 68, in a spectrum that reaches 357 and whose widest gap runs from 166 to 238. Half is carried by free paths of over 86 nm, in modes that hold 0.43% of the heat capacity. Half is carried by phonons that are faster than 2.5 km/s, and half by those that live longer than 27 ps. These medians follow whichever modes still carry the heat, so more scattering can raise them.", "By frequency, 11% of the heat is carried below 20 cm⁻¹, and from there, in steps of 10 cm⁻¹, the shares are 22, 24, 19, 9, 6, 2, 2 and 1%, with 4% above 100. By branch, counted from the lowest at each wavevector, the first 6 carry 35, 28, 23, 4, 2 and 0%, and the other 42 together 8%.", "These are the 8 modes with the largest shares of the heat on this mesh of 405 wavevectors, each with its number of equivalent wavevectors, its frequency, speed and lifetime, and their joint share: branch 3 at q = (1/9, 0, 0), ×4, 32 cm⁻¹, 4.6 km/s, 45 ps, 6.6%; branch 3 at q = (1/9, 0, 1/5), ×8, 47 cm⁻¹, 4.8 km/s, 19 ps, 4.9%; branch 1 at q = (1/9, 0, 0), ×4, 20 cm⁻¹, 2.8 km/s, 88 ps, 4.9%; branch 1 at q = (1/9, 0, 1/5), ×8, 18 cm⁻¹, 2.0 km/s, 98 ps, 4.4%; branch 2 at q = (1/9, 0, 0), ×4, 21 cm⁻¹, 2.9 km/s, 76 ps, 4.4%; branch 2 at q = (1/9, 0, 1/5), ×8, 29 cm⁻¹, 2.9 km/s, 40 ps, 3.8%; branch 3 at q = (0, 0, 1/5), ×2, 29 cm⁻¹, 4.7 km/s, 54 ps, 3.5%; branch 2 at q = (1/9, 1/9, 1/5), ×8, 27 cm⁻¹, 2.4 km/s, 56 ps, 3.1%. The modes nearest Γ also stand for the longer waves that the mesh misses, so their shares, and those of the lowest frequencies, depend on the mesh. The four-phonon rates are sampled at random, so the lifetime and share of a mode that is scattered mostly that way can be far off.", "It would be 40% higher without four-phonon scattering, the same with one isotope of each element, and the same by relaxation times, which treat every collision as resisting the flow. Tunnelling between modes gives 7% of it, or 0.29 W/(m K), which is left out of the shares of the heat above. Our own correction for the longest sound waves, which phono3py's mesh samples poorly, gives 17% of the conductivity. In grains of 100 nm, whose walls scatter every phonon, it is 2.25 W/(m K), or 58% as much. That includes 0.29 W/(m K) of tunnelling, which was calculated again with the walls' scattering added to the modes' widths. Of the heat in those grains, tunnelling aside, half is carried below 47 cm⁻¹ and nine tenths below 88, and the lowest three branches carry 75%. With tunnelling, the conductivity within such a grain is 2.23 W/(m K) along a, 2.23 along b and 2.28 along c. Tunnelling isn't calculated again for the mean values without four-phonon scattering and with one isotope of each element, but is held at 0.29 W/(m K).", "By the fitted force constants, the lowest optical mode at Γ is 67 cm⁻¹, moving the atoms mostly perpendicular to c, with 49% of its kinetic energy on Cu (32% on Cu1 and 17% on Cu2), 25% on Sn and 18% on S; and the lowest mode of the waves that double the cell, at Z, is 42 cm⁻¹, moving the atoms mostly perpendicular to c, with 33% of its kinetic energy on Cu (18% on Cu2 and 15% on Cu1), 26% on S, 25% on Sn and 17% on Zn. A mode can be low because its atoms are heavy, so these shares needn't show which atom is held most loosely.", "At 600 K its phonons are strongly damped. Heat then also shifts their frequencies, which is left out, and can change the value by a third or more. This cell is nearly made up of copies of a smaller one, whose branches it folds together, so tunnelling's share isn't settled. In our test, on structures that a learned potential relaxed and with its forces, practically pure MgO, Si and AlN in cells of 16 to 64 atoms got 11 to 25% less conductivity than in their own cells, and up to 22% of it counted as tunnelling, against under 1%.", "A separate calculation of its harmonic spectrum, by frozen waves, found no imaginary mode at its own wavevectors."]}, "run_times": {"this_property": ["Drawing of randomly displaced supercells: 1 s on 4 vCPUs (Intel Xeon).", "r²SCAN single point, 90 runs: from 13 s (48 atoms, 16 k-points) to 76 s (80 atoms, 3×3×3 k-mesh) on 16 vCPUs, summing to 53 min.", "r²SCAN DFPT permittivity and Born charges with their ground state (16 atoms, 128 k-points, further k-points of its own for the field's response): 64 s on 16 vCPUs (AMD EPYC).", "phono3py and FourPhonon, phonon Boltzmann transport with three-phonon scattering and randomly sampled four-phonon processes, after a fit of force constants to given forces (16 atoms, 405 three-phonon q-points): 2.0 min on 16 vCPUs (Intel Xeon).", "Together these used 15 vCPU-hours."]}}